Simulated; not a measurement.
{"formula": "NiRuRh6", "space_group": "P4/mmm", "property": "Bader charges", "method": {"name": "r²SCAN, with Bader's analysis of the density", "program": "our DFT code", "known_error": "In our tests on over 100 crystals, our DFT code's and VASP's mean charges of an element differed by 0.01 e in the median, and by about 0.3 e at most, in perchlorates, where our DFT code's match a calculation with all the electrons."}, "notes": ["Sites are numbered by element in the order of the structure's list, and are given only where an element's atoms differ by 0.05 e or more.", "A Bader charge is not an oxidation state: in a salt it's usually smaller, and in an alloy it also counts how the atoms share the space.", "Our own script averages the atoms' charges, and gives any maximum of the density on a bond between two like atoms of a non-metal or metalloid to those atoms.", "Electrons between the atoms, as in an electride, count as an atom's unless the density has a maximum there.", "The remaining notes are on the crystal's structure and ground state.", "r²SCAN can give a metal moments that are too large, or that the real one lacks, and can choose the wrong order."], "values": {"mean_charges_e": {"Ni": 0.24, "Ru": 0.26, "Rh": -0.08}, "charges_of_unlike_sites_e": {"Rh1": -0.12, "Rh2": -0.05, "Rh3": -0.08}, "mean_basin_volumes_Å3": {"Ni": 10.5, "Ru": 13.2, "Rh": 13.9}}, "structure": {"cell": {"a": 3.765, "c": 7.544}, "sites": [["Ni", "1a", 0, 0, 0], ["Ru", "1b", 0, 0, 0.5], ["Rh", "1c", 0.5, 0.5, 0], ["Rh", "1d", 0.5, 0.5, 0.5], ["Rh", "4i", 0, 0.5, 0.25]], "relaxed_in": "r²SCAN", "starting_structure": "a calculated one from the Alexandria database"}, "ground_state": {"method": "r²SCAN", "program": "our DFT code", "energy_above_hull_meV_per_atom": 24, "magnetic_order": "antiferromagnetic"}, "run_times": {"this_property": ["Our DFT code, r²SCAN single point with Bader charges (16 atoms, 400 k-points, spin-polarised): 65 s on 16 vCPUs (AMD EPYC)."]}}